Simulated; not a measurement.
{"formula": "Pa2S3", "space_group": "Pnma", "property": "band gap", "method": {"name": "HSE06, without phonons or spin–orbit coupling", "program": "dft", "known_error": "In our tests HSE06 left no gap in two magnets that are measured to have one of about 1 eV or more."}, "notes": ["The calculation keeps the crystal's symmetry, so it could miss a gap that needs orbitals or charges to order, or atoms to pair.", "The remaining notes are on the crystal's structure and ground state.", "Few compounds of Pa have been made, so a missing competing phase is likelier than usual.", "A partly filled 5f shell has several states in r²SCAN, and a calculation can end in one that is up to 0.1 eV per atom above the lowest, with another gap and another ranking of the magnetic orders.", "r²SCAN puts the filled 5f levels of protactinium too high and the empty ones too low, which can close a gap.", "r²SCAN can give a metal moments that are too large, or that the real one lacks, and can choose the wrong order."], "caution": "Some of these results are doubtful; see the notes after them.", "structure": {"cell": {"a": 10.697, "b": 3.787, "c": 10.656}, "sites": [["Pa", "4c", 0.0159, 0.25, 0.1838], ["Pa", "4c", 0.1966, 0.25, 0.5094], ["S", "4c", 0.1229, 0.25, 0.9453], ["S", "4c", 0.2773, 0.25, 0.2074], ["S", "4c", 0.4493, 0.25, 0.8753]], "relaxed_in": "r²SCAN", "starting_structure": "a guess, made by putting other elements into another crystal's structure, and relaxing or resizing it with learned potentials"}, "values": {"band_gap_eV": 0.0}, "ground_state": {"method": "r²SCAN", "program": "dft", "energy_above_hull_meV_per_atom": 0, "band_gap_eV": 0.0, "band_gap_with_spin_orbit_eV": 0.0, "magnetic_order": "antiferromagnetic"}, "notes_on_the_results": {"notes": ["HSE06's state is the lower of two that were found with the d or f orbitals filled differently, by 8 meV per atom.", "The remaining notes are on the crystal's structure and ground state.", "The ground state's moments on protactinium are the spins alone, without the orbital moments that spin–orbit coupling brings. The real moments on protactinium, and their order, may be quite different, or they may vanish.", "Spin–orbit coupling takes the ground state's density of states at the Fermi level from 0.52 to 0.87 per eV per atom. So large a change may come from a sharp peak, and is then unreliable."]}, "run_times": {"this_property": ["HSE06 single point with band energies, 2 runs (20 atoms, 32 k-points, bands at 5 k-points, spin-polarised): 35 to 41 min each on 32 vCPUs (Intel Xeon).", "PBEsol+U single point, 3 runs (20 atoms, 6 k-points, spin-polarised): 37 to 87 s each on 4 vCPUs (Intel Xeon), summing to 3.1 min.", "PBEsol+U search for the lowest filling of the orbitals (20 atoms, 6 k-points, spin-polarised, light settings): 5.0 min on 4 vCPUs (Intel Xeon).", "Together these used 41 vCPU-hours."]}}